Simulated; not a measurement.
{"formula": "InGa7N8", "space_group": "Cm", "property": "a calculation that gave no result", "of": {"calculation": "a search for hops corrected by DFT", "settings": {"ion": "N", "by": "vacancy", "directions": 1}}, "method": {"name": "a search for hops corrected by DFT, for the crystal as relaxed in r²SCAN", "program": "UPET 0.3.1, and the DFT code"}, "notes": ["The remaining notes are on the crystal's structure and ground state.", "The gap in r²SCAN is typically 20 to 30% too narrow, by our tests."], "structure": {"cell": {"a": 10.509, "b": 6.455, "c": 7.669, "beta": 133.15}, "sites": [["In", "2a", 0, 0, 0], ["Ga", "2a", 0.0865, 0, 0.6668], ["Ga", "2a", 0.501, 0, 0.0054], ["Ga", "2a", 0.578, 0, 0.6665], ["Ga", "4b", 0.2498, 0.2524, 0.5026], ["Ga", "4b", 0.3363, 0.2496, 0.1729], ["N", "2a", 0.2018, 0, 0.0009], ["N", "2a", 0.2747, 0, 0.6686], ["N", "2a", 0.69, 0, 0.0039], ["N", "2a", 0.7544, 0, 0.6489], ["N", "4b", 0.0246, 0.2636, 0.1807], ["N", "4b", 0.4376, 0.2522, 0.5038]], "relaxed_in": "r²SCAN", "starting_structure": "an ordered model of a disordered alloy, made by putting other elements into a structure from the Materials Project or the Crystallography Open Database and relaxing it with the learned potential PET-OMat"}, "ground_state": {"method": "r²SCAN", "program": "dft", "energy_above_hull_meV_per_atom": 30, "magnetic_order": "none"}, "notes_on_the_results": {"notes": ["No barrier is given for N by vacancies, since one candidate hop's saddle wasn't reached or wasn't sought, and the learned potential's rough energy halfway along it leaves open that this hop gives a lower path. The search ran in the learned potential PET-MAD, in a supercell of 64 atoms that repeats every 10.0 Å, with the crystal's lattice held. The vacancy is made by removing N³⁻, against a uniform background charge. A real vacancy may take a lower charge than that. As the potential relaxes it in this supercell, without DFT, the vacancy is lowest at N5. It is 0.02 eV higher at N4, 0.10 eV higher at N1, 0.99 eV higher at N6 and 0.99 eV higher at N2. In r²SCAN, N3 is the lowest, and N4 is 0.14 eV higher, N5 is 0.17 eV higher, N2 is 0.25 eV higher, N6 is 0.32 eV higher and N1 is 0.32 eV higher. Energies are counted from the vacancy's lowest form, and the potential's values, in the same supercell, are in brackets. Those come from structures that the potential relaxed and DFT didn't. The vacancy's hops calculated in r²SCAN are one from N5 to N2, of 3.22 Å along ⟨112⟩, with its saddle at 2.14 eV (4.32); one from N3 to N1, of 3.23 Å along b, at 2.29 eV (4.37); one from N1 to N6, of 3.21 Å along ⟨112⟩, at 2.36 eV (4.26); one from N4 to N2, of 3.23 Å along b, at 2.44 eV (4.53); one from N1 to N6, of 3.25 Å along ⟨112⟩, at 2.49 eV (4.41); one from N3 to N5, of 3.23 Å, at 2.52 eV (4.51); one from N5 to N5, of 3.40 Å along b, at 2.54 eV (4.92); one from N5 to N6, of 3.21 Å, at 2.56 eV (4.53); one from N4 to N6, of 3.23 Å, at 2.63 eV (4.68); one from N5 to N2, of 3.25 Å along ⟨112⟩, at 2.67 eV (4.67); one from N5 to N6, of 3.17 Å, at 2.76 eV (4.54); one from N5 to N1, of 3.06 Å, at 2.87 eV (3.73); one from N4 to N6, of 3.15 Å, at 2.87 eV (4.53); one from N3 to N6, of 3.24 Å along ⟨112⟩, at 2.91 eV (5.20); one from N6 to N6, of 3.20 Å along b, at 2.94 eV (5.11); one from N3 to N6, of 3.22 Å along ⟨112⟩, at 2.94 eV (5.21); one from N6 to N6, of 3.26 Å along b, at 2.98 eV (5.21); one from N4 to N5, of 3.03 Å along ⟨112⟩, at 3.18 eV (3.87); one from N5 to N5, of 3.05 Å along b, at 3.36 eV (4.01). The potential's own energies, on structures that it relaxed and DFT didn't, give 4.32 eV in this supercell. Taken as they stand, DFT's give a path along b at 2.29 eV. That figure fails a check, so it may be far off, and doesn't count as a value. In the supercell the potential has 4.37 eV for the saddle that limits its own easiest path, and on the same structures, with no atom moved, a second potential, PET-OMat, has 3.85 eV."]}, "run_times": {"this_calculation": ["The learned potential PET-MAD, relaxations and nudged elastic bands for a vacancy's hops (63 atoms, at least 27 paths, minima and saddles relaxed again with 319 atoms): 30 min on 16 vCPUs (AMD EPYC).", "The learned potential PET-MAD, finite-difference Hessian to precondition DFT's steps, 25 runs (63 atoms): 37 to 67 s each on 4 vCPUs (AMD EPYC), summing to 21 min.", "r²SCAN single point, 202 runs (63 atoms, 1 k-point, charged cell): 11 to 20 s each on 4 vCPUs (AMD EPYC), summing to 50 min.", "Together these used 13 vCPU-hours."]}}